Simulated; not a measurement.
{"formula": "CuAuI2", "space_group": "Pm", "property": "relaxed structure and formation energy", "method": {"name": "r²SCAN+rVV10", "program": "our DFT code", "known_error": "On layered crystals in our tests, it missed measured formation enthalpies by 0.08 eV per atom and volumes by 1.9% on average. Its competing phases and elements may have used any of our builds. Put on one zero, their energies agreed within 0.13 meV per atom in nine of ten, but about one magnetic run in fifty ended in another state."}, "notes": ["A learned potential took the relaxation's first steps, and DFT finished it. No distortion of lower symmetry was looked for, except any that an order of spins or orbitals brings, so the crystal may be unstable against one.", "The values with spin–orbit coupling rest on a further run, with no atom moved. All the others leave it out. In our tests on six compounds, our DFT code and VASP differed by 0.01 eV per atom on average in the coupling's effect on the formation energy.", "The hull is built from a list of measured and predicted phases of these elements, in the same method. Most of those were relaxed by a learned potential and then loosely by DFT, which in a few left the potential's cell as it was.", "In our tests the cohesive energies of 22 transition metals missed by 0.4 eV per atom on average, and a compound carries its elements' errors in proportion.", "A label such as I1 counts that element's sites, in the structure's order.", "The formation energy is relative to fcc Cu, fcc Au and solid I₂.", "Our list of phases has no other structure of this formula, so none was compared.", "r²SCAN binds monovalent Cu in halides too weakly against divalent Cu and the metal, by 0.3 to 0.5 eV for each Cu atom in our tests against measurement. So it makes the real CuCl, CuBr and CuI unstable, and halides with less Cu too stable.", "r²SCAN+rVV10 puts Cu's and Ag's filled d levels too high, so such a compound's gap is typically 1 to 2 eV too narrow, and can close."], "caution": "Some of these results are doubtful; see the notes after them.", "structure": {"cell": {"a": 4.418, "b": 4.15, "c": 6.379, "beta": 93.28}, "sites": [["Cu", "1a", 0, 0, 0], ["Au", "1b", 0.3337, 0.5, 0.8892], ["I", "1a", 0.612, 0, 0.6828], ["I", "1b", 0.0345, 0.5, 0.2477]], "relaxed_in": "r²SCAN+rVV10", "before_relaxation": {"source": "a calculated one from the Alexandria database", "space_group": "Pm", "cell": {"a": 4.703, "b": 4.209, "c": 6.851, "beta": 91.2}, "sites": [["Cu", "1a", 0, 0, 0], ["Au", "1b", 0.3394, 0.5, 0.8948], ["I", "1a", 0.6276, 0, 0.7142], ["I", "1b", 0.0353, 0.5, 0.2289]]}}, "values": {"formation_energy_eV_per_atom": -0.046, "energy_above_hull_meV_per_atom": 92, "cohesive_energy_eV_per_atom": 2.76, "band_gap_eV": 0.42, "gap_is_direct": true, "least_direct_gap_eV": 0.42, "density_g_per_cm3": 7.31, "volume_Å3_per_atom": 29.19, "magnetic_order": "none", "formation_energy_with_spin_orbit_eV_per_atom": -0.022, "band_gap_with_spin_orbit_eV": 0.36, "least_direct_gap_with_spin_orbit_eV": 0.36, "dimensions_of_bonding": 2, "is_polar": true, "nearest_neighbours_Å": {"Cu–I": 2.58, "Cu–Au": 2.66}, "neighbours": {"Cu": "3 I (1 at 2.58 and 2 at 2.61 Å) and 2 Au at 2.66 Å [CuI₃, with angles of 105 and 119°; 1 more I at 3.47 Å]", "Au": "2 Cu at 2.66 Å and 3 I (1 at 2.71 and 2 at 2.78 Å) [AuI₃, with angles of 97 and 131°]", "I1": "1 Cu at 2.58 Å and 2 Au at 2.78 Å", "I2": "2 Cu at 2.61 Å and 1 Au at 2.71 Å"}, "lowest_mixture_of_other_formulas": [{"formula": "Cu3I4", "space_group": "P-43m", "share_of_atoms": 0.583, "formation_energy_eV_per_atom": -0.217, "structure_is_from": "OQMD"}, {"formula": "AuI3", "space_group": "P2_1/c", "share_of_atoms": 0.222, "formation_energy_eV_per_atom": -0.049, "structure_is_by_analogy": true}, {"formula": "Au", "share_of_atoms": 0.194}], "energy_above_that_mixture_meV_per_atom": 92}, "notes_on_the_results": {"notes": ["With a gap as narrow as this crystal's, r²SCAN+rVV10 can put the wrong valley lowest, as it does in Ge.", "Through its 3 I, Cu shares corners with 2 Cu (Cu–I–Cu 105°) and 4 Au. Through its 3 I, Au shares corners with 4 Cu and 2 Au (Au–I–Au 97°).", "The strongest bonds, judged by their lengths, form layers, and the shortest contact between those is I–I at 4.01 Å.", "No lower state came from starting with parallel or opposed spins.", "The band gap is direct, at Γ.", "Spin–orbit coupling changes the gap by at most a third, and on average narrows the direct gaps by under a third of the least one, so the bands are taken not to be inverted by it."]}, "run_times": {"relaxation_and_ground_state": ["The learned potential PET-MAD, first guess at the structure, which DFT may not use (4 atoms): 11 s on 4 vCPUs (Intel Xeon).", "Our DFT code, r²SCAN+rVV10 single point, 6 runs: from 10 s (4 atoms, 96 k-points) to 33 s (8 atoms, 60 k-points, spin-polarised, light settings) on 4 vCPUs (Intel Xeon), summing to 1.9 min.", "Our DFT code, r²SCAN+rVV10 relaxation (4 atoms, 150 k-points, 9 steps): 53 s on 4 vCPUs (Intel Xeon).", "Our DFT code, r²SCAN+rVV10 relaxation (4 atoms, 350 k-points, 2 steps): 6 s on 16 vCPUs (AMD EPYC).", "Our DFT code, r²SCAN+rVV10 single point with band energies (4 atoms, 200 k-points, bands at 311 k-points): 13 s on 16 vCPUs (Intel Xeon).", "Our DFT code, r²SCAN+rVV10 single point with band energies (4 atoms, 200 k-points, bands at 5 k-points): 18 s on 4 vCPUs (Intel Xeon).", "Our DFT code, r²SCAN+rVV10+SOC single point with band energies (4 atoms, 96 k-points, bands at 11 k-points): 41 s on 4 vCPUs (Intel Xeon).", "Our DFT code, r²SCAN+rVV10+SOC single point with band energies (4 atoms, 96 k-points, with a search for the band edges over many further k-points): 8 s on 16 vCPUs (Intel Xeon).", "Together these used 23 vCPU-minutes."]}}